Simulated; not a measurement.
{"formula": "CuPt3O6", "space_group": "Cmmm", "property": "electric field gradients and quadrupole couplings", "method": {"name": "r²SCAN+U (U = 3 eV on Cu)", "program": "dft", "known_error": "In our tests on 74 crystals, none a known magnet or with a U, 83 quadrupole couplings lay typically 10% from the measured ones, but small ones can be far off, and in four salts with nearly degenerate d orbitals Fe's Mössbauer splittings were mostly 1.6 to 3 times too large."}, "notes": ["The gradients are for atoms at rest. Vzz is the tensor's principal value of largest size. A coupling is the size of eQVzz/h, for the isotope's tabulated quadrupole moment Q (Stone, IAEA, INDC(NDS)-0833, 2021). A site's number counts its element's sites in the structure's order.", "Spin–orbit coupling is left out, which can move the gradients at and beside Pt. In our tests it moved some heavy elements' by next to nothing, and Bi's in Bi₂Se₃ by over half.", "The gradients are those of the magnetic state, whose order, uneven filling of the orbitals or slight distortion can give a site a gradient or an asymmetry that the structure's symmetry forbids. Where it makes a site's atoms differ, the largest is given. An NQR line leaves out the hyperfine field of that order, which would split it.", "The remaining notes are on the crystal's structure and ground state.", "r²SCAN+U can choose the wrong magnetic order, or give one to a crystal that really has none."], "caution": "Some of these results are doubtful; see the notes after them.", "values": {"sites": {"Cu": {"Vzz_1e21_V_per_m2": -18.6, "asymmetry": 0.13, "Vzz_axis": "along a", "isotope": "63Cu", "quadrupole_coupling_size_MHz": 99.0, "highest_NQR_line_MHz": 49.6}, "Pt1": {"Vzz_1e21_V_per_m2": null}, "Pt2": {"Vzz_1e21_V_per_m2": null}, "O1": {"Vzz_1e21_V_per_m2": -10.8, "asymmetry": 0.54, "isotope": "17O", "quadrupole_coupling_size_MHz": 6.67, "highest_NQR_line_MHz": 1.9}, "O2": {"Vzz_1e21_V_per_m2": -12.1, "asymmetry": 0.1, "isotope": "17O", "quadrupole_coupling_size_MHz": 7.46, "highest_NQR_line_MHz": 2.23}}}, "structure": {"cell": {"a": 7.158, "b": 9.975, "c": 3.132}, "sites": [["Cu", "2a", 0, 0, 0], ["Pt", "2b", 0.5, 0, 0], ["Pt", "4f", 0.25, 0.25, 0.5], ["O", "4j", 0, 0.1471, 0.5], ["O", "8p", 0.2072, 0.3715, 0]], "relaxed_in": "r²SCAN+U (U = 3 eV on Cu)", "starting_structure": "a calculated one from the Open Quantum Materials Database"}, "ground_state": {"method": "r²SCAN+U", "program": "dft", "energy_above_hull_meV_per_atom": 0, "magnetic_order": "ferromagnetic", "kind_of_order_is_decided_in_this_method": false}, "notes_on_the_results": {"notes": ["In 10²¹ V/m², Vzz comes out as +18.2 (asymmetry 0.50) at Pt1 and +5.25 (asymmetry 0.95) at Pt2. That isn't given as a value, since it's what is left of large parts that cancel, on which our codes have disagreed.", "By Löwdin's projections, Cu's d orbitals hold 9.36 electrons, and dxy + dx²−y² − (dxz + dyz)/2 − dz² is −0.58, with z along the axis of Vzz. These counts move charge from anions to cations, so they compare only between sites with like neighbours, and to about 0.03 electron. A positive imbalance makes Vzz more positive, but uneven p orbitals, which aren't counted, often outweigh it.", "At O1 and O2, a coarser mesh of k-points may change the gradient by up to a quarter, or by 0.04 × 10²¹ V/m² where it is small.", "Where the asymmetry is near 1, Vzz's sign and axis say little.", "The remaining notes are on the crystal's structure and ground state.", "The magnetic order is undecided, since the lowest states are too close to rank with confidence.", "The electrons with a U may settle in several states, and this is the lowest that a search found in this cell.", "The crystal comes out as a metal with its U, which suits insulators: a U favours moments, and an order of charges or orbitals that would open a gap can be missed."]}, "run_times": {"this_property": ["r²SCAN+U single point with electric field gradients, 2 runs (10 atoms, spin-polarised): 78 s (1,620 k-points) and 2.2 min (3,456 k-points) on 16 vCPUs (Intel Xeon).", "r²SCAN+U single point (10 atoms, 768 k-points, spin-polarised): 23 s on 16 vCPUs (AMD EPYC).", "Together these used 63 vCPU-minutes."]}}